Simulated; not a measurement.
{"formula": "ScPdPtGa", "space_group": "F-43m", "property": "vacancy", "of": {"defect": "Pd vacancy", "charge": 0}, "method": {"name": "r²SCAN supercell, relaxed in a fixed cell", "program": "dft", "known_error": "In 25 pure metals the vacancy's energy was 0.3 eV from the measured one on average and up to 1.1 eV off; no alloy or metallic compound was checked, and of magnetic compounds only two oxides, whose O vacancies were 0.3 and 0.9 eV too high."}, "notes": ["It is in a supercell of 64 atoms that repeats every 11.0 Å.", "In the compound the chemical potential of Pd is at most its element's, and wherever it is lower, the vacancy costs less by as much.", "The values leave out spin–orbit coupling."], "caution": "Some of these results are doubtful; see the notes after them.", "structure": {"cell": {"a": 6.345}, "sites": [["Sc", "4a", 0, 0, 0], ["Pd", "4c", 0.25, 0.25, 0.25], ["Pt", "4d", 0.75, 0.75, 0.75], ["Ga", "4b", 0.5, 0.5, 0.5]], "relaxed_in": "r²SCAN", "starting_structure": "a calculated one from the Alexandria database"}, "values": {"formation_energy_with_its_atom_put_in_its_element_eV": 0.43, "the_same_with_no_atom_moved_eV": 0.86, "element_as": "fcc Pd (space group Fm-3m, ferromagnetic in r²SCAN, unlike the real metal; the moments lower that metal by about 10 meV per Pd atom)", "change_of_net_moment_muB": 0.0}, "ground_state": {"method": "r²SCAN", "program": "dft", "energy_above_hull_meV_per_atom": 36, "magnetic_order": "none"}, "notes_on_the_results": {"notes": ["The energy with no atom moved is rough, since it adds the gain by relaxing as found on the relaxation's coarser k-points.", "Relaxing moves the nearest atoms: 4 Sc by 0.26 Å inwards; 4 Ga by 0.10 Å outwards; 6 Pt by 0.06 Å outwards.", "The final run's finer k-points raised the vacancy's energy by 0.09 eV, which is included. A learned potential (PET-OMat) gave DFT its first guess, and found no other low minimum by pushing the atoms around this vacancy."]}, "run_times": {"this_property": ["The learned potential PET-OMat, relaxations of a supercell with a vacancy (63 atoms, 1 defect position): 39 s on 16 vCPUs (Intel Xeon).", "r²SCAN relaxation in a fixed cell, 2 runs (3×3×3 k-mesh, 4 steps): 17 s (63 atoms) and 20 s (64 atoms) on 16 vCPUs (AMD EPYC).", "r²SCAN single point, 4 runs (63 atoms): from 26 s (3×3×3 k-mesh, spin-polarised) to 44 s (6×6×6 k-mesh) on 16 vCPUs, summing to 2.1 min.", "r²SCAN single point, 2 runs (4 atoms): 4 s (432 k-points) and 14 s (3,456 k-points) on 4 vCPUs.", "Together these used 55 vCPU-minutes.", "Its runs, timed or not, include those on the perfect crystal, but not any shared ones behind its element's energy."]}}